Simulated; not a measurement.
{"formula": "Tl5In2GaSe8", "space_group": "P-42m", "property": "relaxed structure and formation energy", "method": {"name": "r²SCAN+rVV10", "program": "our DFT code"}, "notes": ["A learned potential took the relaxation's first steps, and DFT finished it. No distortion of lower symmetry was looked for, except any that an order of spins or orbitals brings, so the crystal may be unstable against one.", "The values with spin–orbit coupling rest on a further run, with no atom moved. All the others leave it out. In our tests on six compounds, our DFT code and VASP differed by 0.01 eV per atom on average in the coupling's effect on the formation energy.", "The hull is built from a list of measured and predicted phases of these elements, in the same method. Most of those were relaxed by a learned potential and then loosely by DFT, which in a few left the potential's cell as it was.", "Without spin–orbit coupling, which lowers free atoms of Tl, Pb, Bi and Po, the cohesive energy is too high.", "A label such as Tl1 counts that element's sites, in the structure's order.", "The formation energy is relative to hcp Tl, fcc In, α-Ga and trigonal Se.", "Our list of phases has no other structure of this formula, so none was compared.", "Without spin–orbit coupling, a narrow gap in r²SCAN+rVV10 of a compound of Sb, Te, Hg or Tl can be too wide as well as too narrow."], "caution": "Some of these results are doubtful; see the notes after them.", "values": {"formation_energy_eV_per_atom": -0.587, "energy_above_hull_meV_per_atom": 7, "cohesive_energy_eV_per_atom": 3.19, "band_gap_eV": 0.65, "density_g_per_cm3": 7.37, "volume_Å3_per_atom": 27.5, "magnetic_order": "none", "formation_energy_with_spin_orbit_eV_per_atom": -0.549, "band_gap_with_spin_orbit_eV": 0.61, "dimensions_of_bonding": 3, "is_polar": false, "nearest_neighbours_Å": {"Ga–Se": 2.46, "In–Se": 2.62, "Tl–Se": 2.68, "Tl–Tl": 3.39}, "neighbours": {"Tl1": "4 Se at 2.68 Å [TlSe₄ tetrahedron, angles 99 to 115°]", "Tl2": "2 Tl at 3.39 Å and 8 Se (4 at 3.44 and 4 at 3.51 Å) [TlSe₈ square antiprism]", "Tl3": "8 Se at 3.39 Å and 2 Tl at 3.39 Å", "In1 and In2": "4 Se at 2.62 Å [InSe₄ tetrahedron, angles 92 to 119°]", "Ga": "4 Se at 2.46 Å [GaSe₄ tetrahedron, angles 100 to 114°]", "Se1": "1 In at 2.62 Å and 5 Tl (1 at 2.68, 2 at 3.39 and 2 at 3.44 Å)", "Se2": "1 Ga at 2.46 Å, 1 In at 2.62 Å (Ga–Se–In 84°) and 4 Tl (2 at 3.39 and 2 at 3.51 Å)"}, "shortest_distances_of_other_pairs_Å": {"Tl–In": 3.39, "In–Ga": 3.39}, "lowest_mixture_of_other_formulas": [{"formula": "TlInSe2", "space_group": "I4/mcm", "share_of_atoms": 0.5, "formation_energy_eV_per_atom": -0.666, "structure_is_from": "the Materials Project"}, {"formula": "TlSe", "space_group": "I4/mcm", "share_of_atoms": 0.25, "formation_energy_eV_per_atom": -0.371, "structure_is_from": "the Materials Project"}, {"formula": "TlGaSe2", "space_group": "I4/mcm", "share_of_atoms": 0.25, "formation_energy_eV_per_atom": -0.675, "structure_is_from": "the Materials Project"}], "energy_above_that_mixture_meV_per_atom": 7}, "structure": {"cell": {"a": 8.051, "c": 6.788}, "sites": [["Tl", "1a", 0, 0, 0], ["Tl", "2e", 0.5, 0, 0], ["Tl", "2f", 0.5, 0, 0.5], ["In", "1c", 0, 0, 0.5], ["In", "1d", 0.5, 0.5, 0], ["Ga", "1b", 0.5, 0.5, 0.5], ["Se", "4n", 0.1783, 0.1783, 0.2566], ["Se", "4n", 0.3346, 0.3346, 0.7322]], "relaxed_in": "r²SCAN+rVV10", "before_relaxation": {"source": "a calculated one, made by putting other elements into a structure from the Materials Project or the Crystallography Open Database and relaxing it with the learned potential PET-OMat", "space_group": "P-42m", "cell": {"a": 8.238, "c": 6.955}, "sites": [["Tl", "1a", 0, 0, 0], ["Tl", "2e", 0.5, 0, 0], ["Tl", "2f", 0.5, 0, 0.5], ["In", "1c", 0, 0, 0.5], ["In", "1d", 0.5, 0.5, 0], ["Ga", "1b", 0.5, 0.5, 0.5], ["Se", "4n", 0.1749, 0.1749, 0.257], ["Se", "4n", 0.337, 0.337, 0.7324]]}}, "notes_on_the_results": {"notes": ["Through its 4 Se, Tl1 shares edges with 4 Tl and 2 In, and corners with 8 Tl (Tl–Se–Tl 120°). Through its 8 Se, Tl2 shares faces with 2 Tl, edges with 6 Tl and 2 In, and corners with 8 Tl, 4 In and 4 Ga. Through its 8 Se, Tl3 shares faces with 2 Tl, edges with 4 Tl, 2 In and 2 Ga, and corners with 12 Tl and 4 In. Through its 4 Se, In1 shares edges with 6 Tl, and corners with 8 Tl. Through its 4 Se, In2 shares edges with 4 Tl and 2 Ga, and corners with 8 Tl. Through its 4 Se, Ga shares edges with 4 Tl and 2 In, and corners with 8 Tl.", "No moments survive from a start with parallel spins.", "Whether the band gap is direct is left open, since the calculated cell is nearly 2 copies of a smaller one, whose bands it folds together."], "on_the_method": {"known_error": "On compounds with a large volume per atom in our tests, it missed measured formation enthalpies by 0.06 eV per atom and volumes by 1.7% on average. Its competing phases and elements may have used any of our builds. Put on one zero, their energies agreed within 0.13 meV per atom in nine of ten, but about one magnetic run in fifty ended in another state."}}, "run_times": {"relaxation_and_ground_state": ["The learned potential PET-MAD, first guess at the structure, which DFT may not use (16 atoms): 11 s on 4 vCPUs (AMD EPYC).", "Our DFT code, r²SCAN+rVV10 single point, 2 runs (16 atoms): 22 s (36 k-points) and 40 s (24 k-points, spin-polarised) on 4 vCPUs (Intel Xeon).", "Our DFT code, r²SCAN+rVV10 relaxation, 2 runs (16 atoms): 15 s (96 k-points, 2 steps) and 24 s (48 k-points, 6 steps) on 16 vCPUs (Intel Xeon).", "Our DFT code, r²SCAN+rVV10 single point with band energies (16 atoms, 48 k-points, bands at 55 k-points): 31 s on 16 vCPUs (Intel Xeon).", "Our DFT code, r²SCAN+rVV10 single point with band energies (16 atoms, 48 k-points, bands at 9 k-points): 33 s on 4 vCPUs (Intel Xeon).", "Our DFT code, r²SCAN+rVV10+SOC single point with band energies (16 atoms, 36 k-points, bands at 10 k-points): 67 s on 16 vCPUs (Intel Xeon).", "Together these used 44 vCPU-minutes."]}}